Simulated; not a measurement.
{"formula": "LiZn2ReN4", "space_group": "Pmn2_1", "property": "refractive index and optical absorption", "method": {"name": "r²SCAN by independent particles, moved to HSE06's gap, without excitons, local fields, phonons or spin–orbit coupling", "program": "dft", "known_error": "In our tests on 54 crystals with direct gaps over 1.2 eV, it missed the refractive index measured below the gap by 3% on average, while Abbe numbers were about a quarter too high, and absorption near the edge was often only half the measured."}, "notes": ["If p, d or f levels of Re form a band edge, spin–orbit coupling mixes them, which can brighten a weak or forbidden transition, though not one that parity forbids.", "The onsets share the error of HSE06's gap. In our tests on 150 semiconductors to which it gave 1 to 4 eV, HSE06 missed the measured gap by 0.3 eV on average, and was up to about 1 eV too narrow in ionic ones.", "Coordinates of k are in the reciprocal axes of the conventional cell.", "The remaining notes are on the crystal's structure and ground state.", "The gap in r²SCAN is typically 20 to 30% too narrow, by our tests."], "structure": {"cell": {"a": 6.571, "b": 5.559, "c": 5.28}, "sites": [["Li", "2a", 0, 0.1633, 0], ["Zn", "4b", 0.2468, 0.3295, 0.4922], ["Re", "2a", 0, 0.8252, 0.4927], ["N", "2a", 0, 0.1375, 0.5965], ["N", "2a", 0, 0.8102, 0.1503], ["N", "4b", 0.2258, 0.6739, 0.6105]], "relaxed_in": "r²SCAN", "starting_structure": "a calculated one from the Alexandria database"}, "values": {"refractive_index_at_long_wavelengths": 2.52, "electronic_permittivity": 6.37, "refractive_index_at_589_nm": 2.69, "refractive_index_at_589_nm_by_polarisation": {"along a": 2.6, "along b": 2.73, "along c": 2.73}, "birefringence_at_long_wavelengths": 0.108, "birefringence_at_589_nm": 0.138, "abbe_number": 11, "onset_of_direct_absorption_at_1_per_μm_eV": 3.37, "onset_above_band_gap_eV": 0.36, "onset_of_direct_absorption_at_10_per_μm_eV": 3.44, "direct_absorption_at_589_nm_per_μm": 0, "efficiency_of_an_ideal_solar_cell_0.5_μm_thick_by_direct_absorption_percent": 1.6}, "ground_state": {"method": "r²SCAN", "program": "dft", "energy_above_hull_meV_per_atom": 0, "magnetic_order": "none"}, "notes_on_the_results": {"notes": ["Every transition is moved up by 0.80 eV, which makes the least direct gap 3.37 eV, as in HSE06. The band gap in HSE06 is 3.01 eV, and without phonons nothing is absorbed between the two.", "The transition across r²SCAN's least direct gap, at a point near k = (0.5, 0.33, 0.42), is weak: its Kane energy 2|p|²/m is 0.63 eV, as a mean over polarisations (0.00 along a, 0.98 along b and 0.92 along c). The first transition at that point whose mean Kane energy is 1 eV or more lies 0.29 eV higher. But absorption is strong just above that gap, so the transition across the least direct gap doesn't describe the edge.", "The polarisations' onsets lie close together: their spread, from where one reaches 1 per μm to where all do, is 0.02 eV.", "Up to 10 eV, the mean ε₂, smoothed by 0.1 eV, has peaks of 7.3 at 3.8 eV, 8.3 at 4.4 eV and 7.3 at 6.4 eV.", "Sunlight (AM1.5G) offers 1.8 mA/cm² above the band gap of 3.01 eV, of which a film 500 nm thick on a mirror, with no reflection at its front, absorbs 0.7 by direct transitions. With only the radiative loss of a perfect absorber with that gap, a film's efficiency would be 1.6%. With so indirect a gap a real film also absorbs with a phonon's help, as silicon does, and could be far more efficient."]}, "run_times": {"this_property": ["HSE06 single point with band energies (16 atoms, 54 k-points, bands at 6 k-points): 20 s on 16 vCPUs (Intel Xeon).", "r²SCAN single point with independent-particle optics (16 atoms, 96 k-points, 48-point k-mesh for the optics, 116 bands, k·p interpolation between the k-points): 62 s on 4 vCPUs (Intel Xeon).", "r²SCAN single point with independent-particle optics (16 atoms, 96 k-points, 1 k-point for the optics, 35 empty bands): 35 s on 4 vCPUs (Intel Xeon).", "Together these used 12 vCPU-minutes."]}}